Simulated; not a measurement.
{"material": "amorphous Lu₀.₇Sn₀.₃O₁.₆₅ on GaN", "family": "amorphous insulators on GaN and silicon carbide", "design": {"channel": "GaN", "host": "Lu", "guest": "Sn", "share": 0.3, "nitrogen": 0}, "what": "one periodic stack of amorphous Lu₀.₇Sn₀.₃O₁.₆₅ and GaN(0001), with two interfaces", "formula": "Ga120Lu28Sn12H18N120O75", "method": "Quenched from the melt with the learned potential PET-MAD, and partly relaxed in r²SCAN with the channel's inner planes held. The barriers use this stack's line-up, HSE06 edges for the channel, and dielectric-dependent PBE0 edges for the vibrating glass. The channel is two mirrored halves, whose backs are capped with hydrogen and face each other across a gap.", "check_against_measurements": {"summary": "Barriers for holes were compared with 18 photoemission values from three groups, mostly of simple oxides on GaN. A change of insulator within one group's values was 0.63 eV off, against 1.03 eV for predicting no change, but among the metal oxides alone it was hardly better than predicting no change. Barriers for electrons failed the same check (1.6 eV off, no better than no change), and oxynitrides, the interface's own dipole and the other properties are unchecked.", "properties": {"barrier for holes": {"bar": "missed, with an error in a change of 0.63 eV, where 0.5 was allowed and predicting no change gives 1.03", "least_change_taken_as_resolved": "0.65 eV"}}, "failed": {"barrier for electrons": "an error in a change of 1.63 eV, against a bar of 0.50 and 1.60 for predicting no change"}}, "known_limit": "Against 12 measured cases on GaN and SiC, ten of this method's conduction edges were within about 0.8 eV, as often high as low. MgO's was about 3 eV too low, and that of an oxide of Al and Ti 1.5 eV too high. So a change in the barrier for electrons between insulators was no better than predicting none.", "caveats": ["By our own rule, a cell is partly crystallised if its cations' strongest Bragg peak is over half a perfect crystal's. Glassy ones have 0.15 to 0.4 of it, and some lie between.", "The hybrid's gaps of these glasses can miss those of real films by about 2 eV either way. Silica's is 9.9 eV against a measured 8.9 (Afanas'ev and Stesmans, 2000), and MgO's barriers on GaN are 2.3 eV for holes and 0.1 for electrons, against a measured 1.2 and 2.8 (Supardan and colleagues, 2019)."], "quench_ps": 13.8, "partly_crystallised": false, "strongest_bragg_peak_of_the_cations": 0.494, "barriers_ev": {"electrons": 0.32, "holes": 1.072}, "r2scan_gap_at_one_k_point_ev": 2.38, "largest_force_left_ev_angstrom": 0.024, "structure_from_learned_potential": {"lattice_angstrom": [[9.567, 5.524, 0.0], [-9.567, 5.524, 0.0], [0.0, 0.0, 44.676]], "sites_fractional": [["Ga", 0.0014, 0.4996, 0.6275], ["Ga", 0.1637, 0.8296, 0.6283], ["Ga", 0.0021, 0.0005, 0.628], ["Ga", 0.1706, 0.3362, 0.6277], ["Ga", 0.3376, 0.6681, 0.629], ["Ga", 0.3353, 0.1655, 0.6284], ["Ga", 0.5024, 0.4995, 0.6272], ["Ga", 0.6675, 0.8398, 0.6255], ["Ga", 0.5002, 0.9987, 0.628], ["Ga", 0.6669, 0.3322, 0.6267], ["Ga", 0.8344, 0.6676, 0.6259], ["Ga", 0.8406, 0.1696, 0.628], ["N", 0.1689, 0.6656, 0.6143], ["N", 0.3322, 0.9966, 0.6142], ["N", 0.1689, 0.1685, 0.6142], ["N", 0.3356, 0.5012, 0.6137], ["N", 0.4985, 0.8341, 0.6127], ["N", 0.4999, 0.3311, 0.613], ["N", 0.6679, 0.6696, 0.6135], ["N", 0.8389, 0.0044, 0.6127], ["N", 0.6692, 0.1644, 0.614], ["N", 0.8352, 0.5003, 0.6134], ["N", 0.0016, 0.8342, 0.613], ["N", 0.005, 0.3365, 0.6134], ["Ga", 0.1675, 0.6668, 0.5703], ["Ga", 0.3333, 0.9995, 0.5702], ["Ga", 0.1671, 0.167, 0.5702], ["Ga", 0.3334, 0.5003, 0.57], ["Ga", 0.4992, 0.8332, 0.5695], ["Ga", 0.4995, 0.3327, 0.5697], ["Ga", 0.6665, 0.6668, 0.5696], ["Ga", 0.8346, 0.0011, 0.5695], ["Ga", 0.6669, 0.1657, 0.5701], ["Ga", 0.8337, 0.4998, 0.5695], ["Ga", 0.0008, 0.834, 0.5696], ["Ga", 0.0007, 0.3337, 0.5697], ["N", 0.0, 0.5, 0.5556], ["N", 0.1667, 0.8333, 0.5556], ["N", 0.0, 0.0, 0.5556], ["N", 0.1667, 0.3333, 0.5556], ["N", 0.3333, 0.6667, 0.5556], ["N", 0.3333, 0.1667, 0.5556], ["N", 0.5, 0.5, 0.5556], ["N", 0.6667, 0.8333, 0.5556], ["N", 0.5, 0.0, 0.5556], ["N", 0.6667, 0.3333, 0.5556], ["N", 0.8333, 0.6667, 0.5556], ["N", 0.8333, 0.1667, 0.5556], ["Ga", 0.0, 0.5, 0.5118], ["Ga", 0.1667, 0.8333, 0.5118], ["Ga", 0.0, 0.0, 0.5118], ["Ga", 0.1667, 0.3333, 0.5118], ["Ga", 0.3333, 0.6667, 0.5118], ["Ga", 0.3333, 0.1667, 0.5118], ["Ga", 0.5, 0.5, 0.5118], ["Ga", 0.6667, 0.8333, 0.5118], ["Ga", 0.5, 0.0, 0.5118], ["Ga", 0.6667, 0.3333, 0.5118], ["Ga", 0.8333, 0.6667, 0.5118], ["Ga", 0.8333, 0.1667, 0.5118], ["N", 0.1667, 0.6667, 0.4974], ["N", 0.3333, 1.0, 0.4974], ["N", 0.1667, 0.1667, 0.4974], ["N", 0.3333, 0.5, 0.4974], ["N", 0.5, 0.8333, 0.4974], ["N", 0.5, 0.3333, 0.4974], ["N", 0.6667, 0.6667, 0.4974], ["N", 0.8333, 1.0, 0.4974], ["N", 0.6667, 0.1667, 0.4974], ["N", 0.8333, 0.5, 0.4974], ["N", 0.0, 0.8333, 0.4974], ["N", 1.0, 0.3333, 0.4974], ["Ga", 0.1667, 0.6667, 0.4536], ["Ga", 0.3333, 1.0, 0.4536], ["Ga", 0.1667, 0.1667, 0.4536], ["Ga", 0.3333, 0.5, 0.4536], ["Ga", 0.5, 0.8333, 0.4536], ["Ga", 0.5, 0.3333, 0.4536], ["Ga", 0.6667, 0.6667, 0.4536], ["Ga", 0.8333, 1.0, 0.4536], ["Ga", 0.6667, 0.1667, 0.4536], ["Ga", 0.8333, 0.5, 0.4536], ["Ga", 0.0, 0.8333, 0.4536], ["Ga", 1.0, 0.3333, 0.4536], ["N", 0.0, 0.5, 0.4393], ["N", 0.1667, 0.8333, 0.4393], ["N", 0.0, 0.0, 0.4393], ["N", 0.1667, 0.3333, 0.4393], ["N", 0.3333, 0.6667, 0.4393], ["N", 0.3333, 0.1667, 0.4393], ["N", 0.5, 0.5, 0.4393], ["N", 0.6667, 0.8333, 0.4393], ["N", 0.5, 0.0, 0.4393], ["N", 0.6667, 0.3333, 0.4393], ["N", 0.8333, 0.6667, 0.4393], ["N", 0.8333, 0.1667, 0.4393], ["Ga", 0.0, 0.5, 0.3955], ["Ga", 0.1667, 0.8333, 0.3955], ["Ga", 0.0, 0.0, 0.3955], ["Ga", 0.1667, 0.3333, 0.3955], ["Ga", 0.3333, 0.6667, 0.3955], ["Ga", 0.3333, 0.1667, 0.3955], ["Ga", 0.5, 0.5, 0.3955], ["Ga", 0.6667, 0.8333, 0.3955], ["Ga", 0.5, 0.0, 0.3955], ["Ga", 0.6667, 0.3333, 0.3955], ["Ga", 0.8333, 0.6667, 0.3955], ["Ga", 0.8333, 0.1667, 0.3955], ["N", 0.1667, 0.6667, 0.3812], ["N", 0.3333, 1.0, 0.3812], ["N", 0.1667, 0.1667, 0.3812], ["N", 0.3333, 0.5, 0.3812], ["N", 0.5, 0.8333, 0.3812], ["N", 0.5, 0.3333, 0.3812], ["N", 0.6667, 0.6667, 0.3812], ["N", 0.8333, 1.0, 0.3812], ["N", 0.6667, 0.1667, 0.3812], ["N", 0.8333, 0.5, 0.3812], ["N", 0.0, 0.8333, 0.3812], ["N", 1.0, 0.3333, 0.3812], ["H", 0.3333, 1.0, 0.3583], ["H", 0.1667, 0.1667, 0.3583], ["H", 0.3333, 0.5, 0.3583], ["H", 0.5, 0.8333, 0.3583], ["H", 0.6667, 0.6667, 0.3583], ["H", 0.6667, 0.1667, 0.3583], ["H", 0.8333, 0.5, 0.3583], ["H", 0.0, 0.8333, 0.3583], ["H", 1.0, 0.3333, 0.3583], ["Ga", 0.9983, 0.5006, 0.0019], ["Ga", 0.1695, 0.836, 0.9995], ["Ga", 0.0031, 0.0001, 0.0015], ["Ga", 0.1695, 0.3313, 0.0023], ["Ga", 0.3319, 0.6651, 0.0014], ["Ga", 0.3374, 0.1697, 0.999], ["Ga", 0.5022, 0.5068, 0.9986], ["Ga", 0.6714, 0.835, 0.002], ["Ga", 0.5035, 0.0037, 0.9992], ["Ga", 0.6701, 0.3357, 0.9988], ["Ga", 0.8351, 0.6671, 0.9996], ["Ga", 0.8352, 0.1676, 0.9989], ["N", 0.1662, 0.6686, 0.0145], ["N", 0.3358, 0.0028, 0.0138], ["N", 0.17, 0.1652, 0.0148], ["N", 0.3347, 0.4998, 0.0153], ["N", 0.5006, 0.8348, 0.0139], ["N", 0.5035, 0.3374, 0.0128], ["N", 0.6704, 0.6668, 0.0148], ["N", 0.8385, 0.0039, 0.0149], ["N", 0.6697, 0.1702, 0.0139], ["N", 0.8323, 0.5005, 0.0146], ["N", 0.0013, 0.8328, 0.0142], ["N", 0.0016, 0.3338, 0.0144], ["Ga", 0.1667, 0.6673, 0.0583], ["Ga", 0.3339, 0.0006, 0.0577], ["Ga", 0.1676, 0.1662, 0.0585], ["Ga", 0.3343, 0.5001, 0.0585], ["Ga", 0.5, 0.834, 0.058], ["Ga", 0.5007, 0.3341, 0.0572], ["Ga", 0.6671, 0.666, 0.0582], ["Ga", 0.8342, 0.001, 0.0583], ["Ga", 0.6672, 0.1674, 0.0576], ["Ga", 0.8325, 0.4999, 0.0582], ["Ga", 0.0001, 0.8328, 0.0581], ["Ga", 0.9997, 0.3328, 0.0582], ["N", 0.0, 0.5, 0.0725], ["N", 0.1667, 0.8333, 0.0725], ["N", 0.0, 0.0, 0.0725], ["N", 0.1667, 0.3333, 0.0725], ["N", 0.3333, 0.6667, 0.0725], ["N", 0.3333, 0.1667, 0.0725], ["N", 0.5, 0.5, 0.0725], ["N", 0.6667, 0.8333, 0.0725], ["N", 0.5, 0.0, 0.0725], ["N", 0.6667, 0.3333, 0.0725], ["N", 0.8333, 0.6667, 0.0725], ["N", 0.8333, 0.1667, 0.0725], ["Ga", 0.0, 0.5, 0.1163], ["Ga", 0.1667, 0.8333, 0.1163], ["Ga", 0.0, 0.0, 0.1163], ["Ga", 0.1667, 0.3333, 0.1163], ["Ga", 0.3333, 0.6667, 0.1163], ["Ga", 0.3333, 0.1667, 0.1163], ["Ga", 0.5, 0.5, 0.1163], ["Ga", 0.6667, 0.8333, 0.1163], ["Ga", 0.5, 0.0, 0.1163], ["Ga", 0.6667, 0.3333, 0.1163], ["Ga", 0.8333, 0.6667, 0.1163], ["Ga", 0.8333, 0.1667, 0.1163], ["N", 0.1667, 0.6667, 0.1306], ["N", 0.3333, 1.0, 0.1306], ["N", 0.1667, 0.1667, 0.1306], ["N", 0.3333, 0.5, 0.1306], ["N", 0.5, 0.8333, 0.1306], ["N", 0.5, 0.3333, 0.1306], ["N", 0.6667, 0.6667, 0.1306], ["N", 0.8333, 1.0, 0.1306], ["N", 0.6667, 0.1667, 0.1306], ["N", 0.8333, 0.5, 0.1306], ["N", 0.0, 0.8333, 0.1306], ["N", 1.0, 0.3333, 0.1306], ["Ga", 0.1667, 0.6667, 0.1744], ["Ga", 0.3333, 1.0, 0.1744], ["Ga", 0.1667, 0.1667, 0.1744], ["Ga", 0.3333, 0.5, 0.1744], ["Ga", 0.5, 0.8333, 0.1744], ["Ga", 0.5, 0.3333, 0.1744], ["Ga", 0.6667, 0.6667, 0.1744], ["Ga", 0.8333, 1.0, 0.1744], ["Ga", 0.6667, 0.1667, 0.1744], ["Ga", 0.8333, 0.5, 0.1744], ["Ga", 0.0, 0.8333, 0.1744], ["Ga", 1.0, 0.3333, 0.1744], ["N", 0.0, 0.5, 0.1887], ["N", 0.1667, 0.8333, 0.1887], ["N", 0.0, 0.0, 0.1887], ["N", 0.1667, 0.3333, 0.1887], ["N", 0.3333, 0.6667, 0.1887], ["N", 0.3333, 0.1667, 0.1887], ["N", 0.5, 0.5, 0.1887], ["N", 0.6667, 0.8333, 0.1887], ["N", 0.5, 0.0, 0.1887], ["N", 0.6667, 0.3333, 0.1887], ["N", 0.8333, 0.6667, 0.1887], ["N", 0.8333, 0.1667, 0.1887], ["Ga", 0.0, 0.5, 0.2325], ["Ga", 0.1667, 0.8333, 0.2325], ["Ga", 0.0, 0.0, 0.2325], ["Ga", 0.1667, 0.3333, 0.2325], ["Ga", 0.3333, 0.6667, 0.2325], ["Ga", 0.3333, 0.1667, 0.2325], ["Ga", 0.5, 0.5, 0.2325], ["Ga", 0.6667, 0.8333, 0.2325], ["Ga", 0.5, 0.0, 0.2325], ["Ga", 0.6667, 0.3333, 0.2325], ["Ga", 0.8333, 0.6667, 0.2325], ["Ga", 0.8333, 0.1667, 0.2325], ["N", 0.1667, 0.6667, 0.2469], ["N", 0.3333, 1.0, 0.2469], ["N", 0.1667, 0.1667, 0.2469], ["N", 0.3333, 0.5, 0.2469], ["N", 0.5, 0.8333, 0.2469], ["N", 0.5, 0.3333, 0.2469], ["N", 0.6667, 0.6667, 0.2469], ["N", 0.8333, 1.0, 0.2469], ["N", 0.6667, 0.1667, 0.2469], ["N", 0.8333, 0.5, 0.2469], ["N", 0.0, 0.8333, 0.2469], ["N", 1.0, 0.3333, 0.2469], ["H", 0.3333, 1.0, 0.2697], ["H", 0.1667, 0.1667, 0.2697], ["H", 0.3333, 0.5, 0.2697], ["H", 0.5, 0.8333, 0.2697], ["H", 0.6667, 0.6667, 0.2697], ["H", 0.6667, 0.1667, 0.2697], ["H", 0.8333, 0.5, 0.2697], ["H", 0.0, 0.8333, 0.2697], ["H", 1.0, 0.3333, 0.2697], ["Sn", 0.1727, 0.173, 0.9332], ["Sn", 0.3389, 0.492, 0.8722], ["O", 0.838, 0.6739, 0.668], ["O", 0.8593, 0.3046, 0.7257], ["Lu", 0.7274, 0.6802, 0.8741], ["O", 0.3674, 0.6742, 0.6697], ["O", 0.5828, 0.3885, 0.7651], ["O", 0.3271, 0.9307, 0.8654], ["Lu", 0.6778, 0.1592, 0.9279], ["Lu", 0.5204, 0.8364, 0.6974], ["Lu", 0.1922, 0.7063, 0.8773], ["O", 0.4998, 0.9308, 0.8146], ["Sn", 0.3891, 0.2214, 0.7528], ["Lu", 0.3054, 0.9829, 0.819], ["Lu", 0.6805, 0.1713, 0.6929], ["O", 0.0146, 0.27, 0.7852], ["O", 0.3772, 0.8698, 0.7261], ["O", 0.1708, 0.4895, 0.8925], ["Sn", 0.4448, 0.7213, 0.8081], ["O", 0.6867, 0.12, 0.8676], ["O", 0.5761, 0.6831, 0.7152], ["O", 0.6851, 0.8328, 0.9619], ["O", 0.0131, 0.1675, 0.9092], ["O", 0.8555, 0.8242, 0.9083], ["Lu", 0.586, 0.4061, 0.6992], ["O", 0.6461, 0.95, 0.9121], ["O", 0.0255, 0.6749, 0.9091], ["O", 0.5214, 0.2313, 0.8371], ["O", 0.8644, 0.2051, 0.6689], ["O", 0.1791, 0.0132, 0.9099], ["O", 0.5072, 0.187, 0.9053], ["O", 0.3195, 0.3202, 0.9044], ["Lu", 0.7744, 0.3948, 0.7571], ["O", 0.6642, 0.3253, 0.6674], ["O", 0.9214, 0.8033, 0.8458], ["O", 0.0811, 0.7404, 0.729], ["O", 0.1275, 0.8189, 0.7955], ["O", 0.7068, 0.4962, 0.9011], ["O", 0.1648, 0.3166, 0.9607], ["Lu", 0.5342, 0.4213, 0.8112], ["O", 0.214, 0.0522, 0.73], ["Sn", 0.1374, 0.2068, 0.8113], ["Lu", 0.0414, 0.8823, 0.7581], ["Lu", 0.9722, 0.2698, 0.8737], ["O", 0.3945, 0.0706, 0.7767], ["O", 0.3676, 0.6751, 0.851], ["O", 0.8664, 0.8629, 0.7333], ["Sn", 0.8688, 0.1425, 0.7537], ["O", 0.0318, 0.0249, 0.7893], ["O", 0.3424, 0.1904, 0.9571], ["Sn", 0.0149, 0.8326, 0.9317], ["Sn", 0.8641, 0.9105, 0.8184], ["O", 0.3701, 0.3379, 0.7193], ["O", 0.9363, 0.1063, 0.8374], ["Lu", 0.0565, 0.4594, 0.8111], ["O", 0.1802, 0.5129, 0.7205], ["O", 0.0169, 0.1903, 0.722], ["O", 0.8414, 0.7483, 0.7881], ["O", 0.1437, 0.8073, 0.67], ["Lu", 0.8329, 0.9867, 0.9324], ["Sn", 0.8562, 0.5069, 0.9308], ["Lu", 0.2252, 0.6827, 0.7495], ["Lu", 0.7091, 0.3385, 0.8638], ["O", 0.7647, 0.9683, 0.7838], ["O", 0.8244, 0.1528, 0.9581], ["O", 0.3148, 0.6403, 0.9605], ["O", 0.726, 0.1873, 0.777], ["O", 0.9977, 0.9946, 0.6694], ["O", 0.1748, 0.3444, 0.6709], ["O", 0.5027, 0.4878, 0.6677], ["Lu", 0.5057, 0.7307, 0.935], ["O", 0.3713, 0.7999, 0.9088], ["O", 0.0013, 0.5001, 0.6706], ["O", 0.683, 0.8474, 0.8437], ["O", 0.3177, 0.1417, 0.6691], ["O", 0.7973, 0.5214, 0.7178], ["O", 0.9874, 0.4886, 0.9601], ["Lu", 0.3489, 0.9725, 0.9266], ["O", 0.7422, 0.5255, 0.8361], ["O", 0.054, 0.6147, 0.8417], ["O", 0.2485, 0.6144, 0.7924], ["O", 0.6829, 0.3512, 0.9557], ["Lu", 0.1471, 0.4747, 0.9397], ["O", 0.5071, 0.5298, 0.9579], ["Lu", 0.3091, 0.9734, 0.6962], ["O", 0.017, 0.9987, 0.9586], ["Lu", 0.1621, 0.1577, 0.6953], ["O", 0.2158, 0.1057, 0.8359], ["O", 0.6792, 0.8801, 0.6656], ["O", 0.8693, 0.3247, 0.8374], ["Lu", 0.3654, 0.5137, 0.6977], ["O", 0.5477, 0.6207, 0.7995], ["Lu", 0.6703, 0.7519, 0.7595], ["Sn", 0.9377, 0.668, 0.8163], ["O", 0.319, 0.2937, 0.7874], ["O", 0.1643, 0.365, 0.8415], ["Lu", 0.3605, 0.1875, 0.8708], ["O", 0.5182, 0.6283, 0.895], ["O", 0.4405, 0.4096, 0.8534], ["O", 0.5071, 0.0245, 0.9584], ["O", 0.9381, 0.5305, 0.7845], ["Lu", 0.5295, 0.8996, 0.8709], ["Lu", 0.8108, 0.8323, 0.6893], ["Lu", 0.5317, 0.9976, 0.7622], ["O", 0.1772, 0.8551, 0.9581], ["Lu", 0.7422, 0.1094, 0.8218], ["O", 0.4833, 0.7803, 0.7639], ["Lu", 0.5162, 0.3796, 0.9313], ["Sn", 0.0201, 0.3524, 0.6968], ["O", 0.4973, 0.9977, 0.6705], ["Sn", 0.9723, 0.6426, 0.6929], ["O", 0.8672, 0.6665, 0.958], ["O", 0.5277, 0.1926, 0.7215], ["O", 0.8542, 0.3506, 0.9042], ["O", 0.686, 0.0172, 0.7261]]}, "structure_after_r2scan": {"lattice_angstrom": [[9.567, 5.524, 0.0], [-9.567, 5.524, 0.0], [0.0, 0.0, 44.676]], "sites_fractional": [["Ga", 0.0004, 0.4995, 0.6279], ["Ga", 0.1621, 0.8291, 0.6284], ["Ga", 0.0006, 0.0, 0.6282], ["Ga", 0.169, 0.3359, 0.6279], ["Ga", 0.3363, 0.6676, 0.6292], ["Ga", 0.3333, 0.165, 0.6287], ["Ga", 0.5003, 0.4984, 0.6272], ["Ga", 0.6663, 0.8396, 0.6257], ["Ga", 0.4985, 0.9986, 0.6282], ["Ga", 0.6657, 0.3324, 0.6271], ["Ga", 0.833, 0.6675, 0.626], ["Ga", 0.8387, 0.1694, 0.6282], ["N", 0.1676, 0.6652, 0.6144], ["N", 0.3307, 0.9964, 0.6142], ["N", 0.1672, 0.1683, 0.6143], ["N", 0.334, 0.5007, 0.6136], ["N", 0.4974, 0.8341, 0.6128], ["N", 0.4987, 0.3306, 0.613], ["N", 0.6664, 0.6691, 0.6136], ["N", 0.8376, 0.0044, 0.6129], ["N", 0.6679, 0.1647, 0.6141], ["N", 0.8344, 0.5003, 0.6136], ["N", 0.0002, 0.8341, 0.613], ["N", 0.0035, 0.3365, 0.6136], ["Ga", 0.1673, 0.6667, 0.5704], ["Ga", 0.333, 0.9995, 0.5704], ["Ga", 0.1669, 0.167, 0.5703], ["Ga", 0.3332, 0.5003, 0.5701], ["Ga", 0.499, 0.8334, 0.5697], ["Ga", 0.4994, 0.3326, 0.5698], ["Ga", 0.6664, 0.6669, 0.5698], ["Ga", 0.8346, 0.0012, 0.5697], ["Ga", 0.6667, 0.1658, 0.5703], ["Ga", 0.8337, 0.4999, 0.5698], ["Ga", 0.0006, 0.8341, 0.5697], ["Ga", 0.0007, 0.3338, 0.5699], ["N", 0.0, 0.5, 0.5556], ["N", 0.1667, 0.8333, 0.5556], ["N", 0.0, 0.0, 0.5556], ["N", 0.1667, 0.3333, 0.5556], ["N", 0.3333, 0.6667, 0.5556], ["N", 0.3333, 0.1667, 0.5556], ["N", 0.5, 0.5, 0.5556], ["N", 0.6667, 0.8333, 0.5556], ["N", 0.5, 0.0, 0.5556], ["N", 0.6667, 0.3333, 0.5556], ["N", 0.8333, 0.6667, 0.5556], ["N", 0.8333, 0.1667, 0.5556], ["Ga", 0.0, 0.5, 0.5118], ["Ga", 0.1667, 0.8333, 0.5118], ["Ga", 0.0, 0.0, 0.5118], ["Ga", 0.1667, 0.3333, 0.5118], ["Ga", 0.3333, 0.6667, 0.5118], ["Ga", 0.3333, 0.1667, 0.5118], ["Ga", 0.5, 0.5, 0.5118], ["Ga", 0.6667, 0.8333, 0.5118], ["Ga", 0.5, 0.0, 0.5118], ["Ga", 0.6667, 0.3333, 0.5118], ["Ga", 0.8333, 0.6667, 0.5118], ["Ga", 0.8333, 0.1667, 0.5118], ["N", 0.1667, 0.6667, 0.4974], ["N", 0.3333, 1.0, 0.4974], ["N", 0.1667, 0.1667, 0.4974], ["N", 0.3333, 0.5, 0.4974], ["N", 0.5, 0.8333, 0.4974], ["N", 0.5, 0.3333, 0.4974], ["N", 0.6667, 0.6667, 0.4974], ["N", 0.8333, 1.0, 0.4974], ["N", 0.6667, 0.1667, 0.4974], ["N", 0.8333, 0.5, 0.4974], ["N", 0.0, 0.8333, 0.4974], ["N", 1.0, 0.3333, 0.4974], ["Ga", 0.1667, 0.6667, 0.4536], ["Ga", 0.3333, 1.0, 0.4536], ["Ga", 0.1667, 0.1667, 0.4536], ["Ga", 0.3333, 0.5, 0.4536], ["Ga", 0.5, 0.8333, 0.4536], ["Ga", 0.5, 0.3333, 0.4536], ["Ga", 0.6667, 0.6667, 0.4536], ["Ga", 0.8333, 1.0, 0.4536], ["Ga", 0.6667, 0.1667, 0.4536], ["Ga", 0.8333, 0.5, 0.4536], ["Ga", 0.0, 0.8333, 0.4536], ["Ga", 1.0, 0.3333, 0.4536], ["N", 0.0, 0.5, 0.4393], ["N", 0.1667, 0.8333, 0.4393], ["N", 0.0, 0.0, 0.4393], ["N", 0.1667, 0.3333, 0.4393], ["N", 0.3333, 0.6667, 0.4393], ["N", 0.3333, 0.1667, 0.4393], ["N", 0.5, 0.5, 0.4393], ["N", 0.6667, 0.8333, 0.4393], ["N", 0.5, 0.0, 0.4393], ["N", 0.6667, 0.3333, 0.4393], ["N", 0.8333, 0.6667, 0.4393], ["N", 0.8333, 0.1667, 0.4393], ["Ga", 0.0, 0.5, 0.3955], ["Ga", 0.1667, 0.8333, 0.3955], ["Ga", 0.0, 0.0, 0.3955], ["Ga", 0.1667, 0.3333, 0.3955], ["Ga", 0.3333, 0.6667, 0.3955], ["Ga", 0.3333, 0.1667, 0.3955], ["Ga", 0.5, 0.5, 0.3955], ["Ga", 0.6667, 0.8333, 0.3955], ["Ga", 0.5, 0.0, 0.3955], ["Ga", 0.6667, 0.3333, 0.3955], ["Ga", 0.8333, 0.6667, 0.3955], ["Ga", 0.8333, 0.1667, 0.3955], ["N", 0.1667, 0.6667, 0.3812], ["N", 0.3333, 1.0, 0.3812], ["N", 0.1667, 0.1667, 0.3812], ["N", 0.3333, 0.5, 0.3812], ["N", 0.5, 0.8333, 0.3812], ["N", 0.5, 0.3333, 0.3812], ["N", 0.6667, 0.6667, 0.3812], ["N", 0.8333, 1.0, 0.3812], ["N", 0.6667, 0.1667, 0.3812], ["N", 0.8333, 0.5, 0.3812], ["N", 0.0, 0.8333, 0.3812], ["N", 1.0, 0.3333, 0.3812], ["H", 0.3333, 1.0, 0.3583], ["H", 0.1667, 0.1667, 0.3583], ["H", 0.3333, 0.5, 0.3583], ["H", 0.5, 0.8333, 0.3583], ["H", 0.6667, 0.6667, 0.3583], ["H", 0.6667, 0.1667, 0.3583], ["H", 0.8333, 0.5, 0.3583], ["H", 0.0, 0.8333, 0.3583], ["H", 1.0, 0.3333, 0.3583], ["Ga", 0.9959, 0.4994, 0.0019], ["Ga", 0.1667, 0.8348, 0.9995], ["Ga", 0.0002, 0.9984, 0.0015], ["Ga", 0.1672, 0.3298, 0.0026], ["Ga", 0.3287, 0.6626, 0.0014], ["Ga", 0.3344, 0.168, 0.9991], ["Ga", 0.4999, 0.5053, 0.9988], ["Ga", 0.6685, 0.8332, 0.0021], ["Ga", 0.5007, 0.002, 0.9991], ["Ga", 0.6674, 0.334, 0.9988], ["Ga", 0.8329, 0.6656, 0.9998], ["Ga", 0.8324, 0.1659, 0.9987], ["N", 0.1638, 0.6675, 0.0145], ["N", 0.3335, 0.0014, 0.0139], ["N", 0.1675, 0.1634, 0.015], ["N", 0.3327, 0.4983, 0.0155], ["N", 0.4977, 0.8329, 0.014], ["N", 0.5011, 0.3358, 0.0129], ["N", 0.6685, 0.6655, 0.0149], ["N", 0.836, 0.0025, 0.0149], ["N", 0.6673, 0.1686, 0.0139], ["N", 0.8301, 0.499, 0.0147], ["N", 0.9991, 0.8316, 0.0144], ["N", 0.9992, 0.3325, 0.0144], ["Ga", 0.1664, 0.6672, 0.0582], ["Ga", 0.3336, 0.0005, 0.0576], ["Ga", 0.1673, 0.166, 0.0585], ["Ga", 0.334, 0.5, 0.0585], ["Ga", 0.4996, 0.8338, 0.0579], ["Ga", 0.5004, 0.334, 0.0571], ["Ga", 0.6669, 0.6659, 0.0581], ["Ga", 0.834, 0.001, 0.0582], ["Ga", 0.6669, 0.1672, 0.0575], ["Ga", 0.8322, 0.4997, 0.0582], ["Ga", 0.9998, 0.8327, 0.058], ["Ga", 0.9993, 0.3326, 0.0581], ["N", 0.0, 0.5, 0.0725], ["N", 0.1667, 0.8333, 0.0725], ["N", 0.0, 0.0, 0.0725], ["N", 0.1667, 0.3333, 0.0725], ["N", 0.3333, 0.6667, 0.0725], ["N", 0.3333, 0.1667, 0.0725], ["N", 0.5, 0.5, 0.0725], ["N", 0.6667, 0.8333, 0.0725], ["N", 0.5, 0.0, 0.0725], ["N", 0.6667, 0.3333, 0.0725], ["N", 0.8333, 0.6667, 0.0725], ["N", 0.8333, 0.1667, 0.0725], ["Ga", 0.0, 0.5, 0.1163], ["Ga", 0.1667, 0.8333, 0.1163], ["Ga", 0.0, 0.0, 0.1163], ["Ga", 0.1667, 0.3333, 0.1163], ["Ga", 0.3333, 0.6667, 0.1163], ["Ga", 0.3333, 0.1667, 0.1163], ["Ga", 0.5, 0.5, 0.1163], ["Ga", 0.6667, 0.8333, 0.1163], ["Ga", 0.5, 0.0, 0.1163], ["Ga", 0.6667, 0.3333, 0.1163], ["Ga", 0.8333, 0.6667, 0.1163], ["Ga", 0.8333, 0.1667, 0.1163], ["N", 0.1667, 0.6667, 0.1306], ["N", 0.3333, 1.0, 0.1306], ["N", 0.1667, 0.1667, 0.1306], ["N", 0.3333, 0.5, 0.1306], ["N", 0.5, 0.8333, 0.1306], ["N", 0.5, 0.3333, 0.1306], ["N", 0.6667, 0.6667, 0.1306], ["N", 0.8333, 1.0, 0.1306], ["N", 0.6667, 0.1667, 0.1306], ["N", 0.8333, 0.5, 0.1306], ["N", 0.0, 0.8333, 0.1306], ["N", 1.0, 0.3333, 0.1306], ["Ga", 0.1667, 0.6667, 0.1744], ["Ga", 0.3333, 1.0, 0.1744], ["Ga", 0.1667, 0.1667, 0.1744], ["Ga", 0.3333, 0.5, 0.1744], ["Ga", 0.5, 0.8333, 0.1744], ["Ga", 0.5, 0.3333, 0.1744], ["Ga", 0.6667, 0.6667, 0.1744], ["Ga", 0.8333, 1.0, 0.1744], ["Ga", 0.6667, 0.1667, 0.1744], ["Ga", 0.8333, 0.5, 0.1744], ["Ga", 0.0, 0.8333, 0.1744], ["Ga", 1.0, 0.3333, 0.1744], ["N", 0.0, 0.5, 0.1887], ["N", 0.1667, 0.8333, 0.1887], ["N", 0.0, 0.0, 0.1887], ["N", 0.1667, 0.3333, 0.1887], ["N", 0.3333, 0.6667, 0.1887], ["N", 0.3333, 0.1667, 0.1887], ["N", 0.5, 0.5, 0.1887], ["N", 0.6667, 0.8333, 0.1887], ["N", 0.5, 0.0, 0.1887], ["N", 0.6667, 0.3333, 0.1887], ["N", 0.8333, 0.6667, 0.1887], ["N", 0.8333, 0.1667, 0.1887], ["Ga", 0.0, 0.5, 0.2325], ["Ga", 0.1667, 0.8333, 0.2325], ["Ga", 0.0, 0.0, 0.2325], ["Ga", 0.1667, 0.3333, 0.2325], ["Ga", 0.3333, 0.6667, 0.2325], ["Ga", 0.3333, 0.1667, 0.2325], ["Ga", 0.5, 0.5, 0.2325], ["Ga", 0.6667, 0.8333, 0.2325], ["Ga", 0.5, 0.0, 0.2325], ["Ga", 0.6667, 0.3333, 0.2325], ["Ga", 0.8333, 0.6667, 0.2325], ["Ga", 0.8333, 0.1667, 0.2325], ["N", 0.1667, 0.6667, 0.2469], ["N", 0.3333, 1.0, 0.2469], ["N", 0.1667, 0.1667, 0.2469], ["N", 0.3333, 0.5, 0.2469], ["N", 0.5, 0.8333, 0.2469], ["N", 0.5, 0.3333, 0.2469], ["N", 0.6667, 0.6667, 0.2469], ["N", 0.8333, 1.0, 0.2469], ["N", 0.6667, 0.1667, 0.2469], ["N", 0.8333, 0.5, 0.2469], ["N", 0.0, 0.8333, 0.2469], ["N", 1.0, 0.3333, 0.2469], ["H", 0.3333, 1.0, 0.2697], ["H", 0.1667, 0.1667, 0.2697], ["H", 0.3333, 0.5, 0.2697], ["H", 0.5, 0.8333, 0.2697], ["H", 0.6667, 0.6667, 0.2697], ["H", 0.6667, 0.1667, 0.2697], ["H", 0.8333, 0.5, 0.2697], ["H", 0.0, 0.8333, 0.2697], ["H", 1.0, 0.3333, 0.2697], ["Sn", 0.1649, 0.169, 0.9335], ["Sn", 0.3281, 0.4863, 0.8722], ["O", 0.8352, 0.6733, 0.668], ["O", 0.8534, 0.3026, 0.726], ["Lu", 0.717, 0.6729, 0.8744], ["O", 0.3623, 0.6716, 0.6698], ["O", 0.5738, 0.3868, 0.7652], ["O", 0.3166, 0.9238, 0.8656], ["Lu", 0.6694, 0.1533, 0.9272], ["Lu", 0.516, 0.8346, 0.6974], ["Lu", 0.1822, 0.7001, 0.8774], ["O", 0.4879, 0.9258, 0.8144], ["Sn", 0.3815, 0.2182, 0.753], ["Lu", 0.2971, 0.9763, 0.8192], ["Lu", 0.6741, 0.1704, 0.6934], ["O", 0.0042, 0.2639, 0.7855], ["O", 0.3731, 0.8688, 0.7259], ["O", 0.1598, 0.4834, 0.8921], ["Sn", 0.4356, 0.7163, 0.8085], ["O", 0.6735, 0.1143, 0.8679], ["O", 0.5683, 0.6783, 0.7151], ["O", 0.6773, 0.8296, 0.962], ["O", 0.0053, 0.1652, 0.9099], ["O", 0.8459, 0.8171, 0.9086], ["Lu", 0.581, 0.4065, 0.6995], ["O", 0.6383, 0.9441, 0.912], ["O", 0.0167, 0.67, 0.9094], ["O", 0.5099, 0.226, 0.8375], ["O", 0.8585, 0.2047, 0.669], ["O", 0.1701, 0.0091, 0.9104], ["O", 0.4975, 0.1819, 0.9058], ["O", 0.3105, 0.3162, 0.9048], ["Lu", 0.7648, 0.3904, 0.7572], ["O", 0.6597, 0.3256, 0.6677], ["O", 0.9076, 0.7977, 0.8461], ["O", 0.0789, 0.7392, 0.7291], ["O", 0.1155, 0.8143, 0.7962], ["O", 0.6987, 0.491, 0.9014], ["O", 0.1577, 0.3118, 0.9612], ["Lu", 0.5244, 0.4161, 0.8116], ["O", 0.2064, 0.0488, 0.7302], ["Sn", 0.1269, 0.1993, 0.8116], ["Lu", 0.0334, 0.8785, 0.7583], ["Lu", 0.9653, 0.2662, 0.8739], ["O", 0.3851, 0.0655, 0.7765], ["O", 0.3564, 0.6686, 0.8512], ["O", 0.8577, 0.8591, 0.7339], ["Sn", 0.8604, 0.1371, 0.754], ["O", 0.0187, 0.0196, 0.7893], ["O", 0.3352, 0.1868, 0.9573], ["Sn", 0.0072, 0.8283, 0.9318], ["Sn", 0.8512, 0.9044, 0.8185], ["O", 0.3625, 0.3343, 0.7194], ["O", 0.9242, 0.0996, 0.8378], ["Lu", 0.0451, 0.4536, 0.8111], ["O", 0.1743, 0.5088, 0.7207], ["O", 0.0086, 0.1864, 0.7221], ["O", 0.8305, 0.7425, 0.7883], ["O", 0.1393, 0.8057, 0.6699], ["Lu", 0.8249, 0.9811, 0.9322], ["Sn", 0.8488, 0.5022, 0.9311], ["Lu", 0.2235, 0.6801, 0.7496], ["Lu", 0.6985, 0.3326, 0.864], ["O", 0.7512, 0.9622, 0.7838], ["O", 0.8155, 0.1475, 0.9581], ["O", 0.3068, 0.6331, 0.9607], ["O", 0.718, 0.1846, 0.777], ["O", 0.9933, 0.9932, 0.6695], ["O", 0.1691, 0.3423, 0.671], ["O", 0.4938, 0.4824, 0.6676], ["Lu", 0.4973, 0.7254, 0.935], ["O", 0.362, 0.7936, 0.9092], ["O", 0.9973, 0.4987, 0.6709], ["O", 0.6668, 0.8396, 0.8429], ["O", 0.3114, 0.1392, 0.6692], ["O", 0.7933, 0.5216, 0.718], ["O", 0.9814, 0.4848, 0.9604], ["Lu", 0.3404, 0.9675, 0.9267], ["O", 0.7312, 0.5208, 0.8367], ["O", 0.0419, 0.6083, 0.8421], ["O", 0.2386, 0.6088, 0.7928], ["O", 0.6762, 0.3479, 0.956], ["Lu", 0.1384, 0.4676, 0.9394], ["O", 0.5014, 0.5259, 0.9581], ["Lu", 0.3029, 0.9709, 0.6965], ["O", 0.0093, 0.9947, 0.9588], ["Lu", 0.1564, 0.1565, 0.6958], ["O", 0.2032, 0.0968, 0.8363], ["O", 0.6754, 0.8777, 0.6656], ["O", 0.8598, 0.3193, 0.838], ["Lu", 0.3592, 0.5107, 0.6981], ["O", 0.5359, 0.6136, 0.7996], ["Lu", 0.6601, 0.7458, 0.7599], ["Sn", 0.9265, 0.6634, 0.8168], ["O", 0.3089, 0.2867, 0.7877], ["O", 0.153, 0.3578, 0.8416], ["Lu", 0.3492, 0.1813, 0.871], ["O", 0.508, 0.6221, 0.895], ["O", 0.4272, 0.4024, 0.8533], ["O", 0.4996, 0.0199, 0.9584], ["O", 0.9257, 0.5244, 0.7851], ["Lu", 0.5188, 0.8938, 0.871], ["Lu", 0.8066, 0.8302, 0.6897], ["Lu", 0.524, 0.9934, 0.7627], ["O", 0.17, 0.8526, 0.9583], ["Lu", 0.7323, 0.1051, 0.8221], ["O", 0.4712, 0.7736, 0.764], ["Lu", 0.5084, 0.3749, 0.9312], ["Sn", 0.0135, 0.3494, 0.6971], ["O", 0.4928, 0.9963, 0.6705], ["Sn", 0.9685, 0.6409, 0.6932], ["O", 0.8622, 0.663, 0.9582], ["O", 0.5226, 0.1929, 0.7219], ["O", 0.8457, 0.346, 0.9046], ["O", 0.6793, 0.0143, 0.7263]]}, "definitions": "The barrier for holes is the channel's valence edge less the insulator's, and that for electrons is the insulator's conduction edge less the channel's. By our own rule, the glass's valence edge passes over one filled level for every 20 anions, which in oxides usually puts it 0.2 to 0.7 eV under the highest, and with nitrogen can put it further. Its conduction edge passes over up to as many empty levels that are spread over fewer than ten atoms.", "run_times": ["r²SCAN and HSE06 on the channel's crystal (4 atoms): 11 s on 16 vCPUs (Intel Xeon).", "melt, quench and vibrations of the glass with PET-MAD, 6 runs (106 atoms): 995 to 1,423 s each on 4 vCPUs (Intel Xeon).", "r²SCAN relaxation of the glass in the DFT code, 6 runs (106 atoms): 436 to 1,672 s each on 16 vCPUs (AMD EPYC, Intel Xeon).", "levels of the glass in the DFT code, once with HSE06 and twice with dielectric-dependent PBE0, 6 runs (106 atoms): 531 to 968 s each on 16 vCPUs (AMD EPYC, Intel Xeon).", "melt and quench of the insulator on the channel with PET-MAD, 10 runs (283 atoms): 881 to 1,497 s each on 16 vCPUs (AMD EPYC).", "r²SCAN relaxation of the stack in the DFT code, 10 runs (373 atoms): 369 to 1,228 s each on 16 vCPUs (AMD EPYC, Intel Xeon)."]}